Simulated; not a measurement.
{"formula": "Fe7PtN2", "space_group": "Fm-3m", "property": "Bader charges", "method": {"name": "r²SCAN, with Bader's analysis of the density", "program": "our DFT code", "known_error": "In our tests on over 100 crystals, our DFT code's and VASP's mean charges of an element differed by 0.01 e in the median, and by about 0.3 e at most, in perchlorates, where our DFT code's match a calculation with all the electrons."}, "notes": ["Sites are numbered by element in the order of the structure's list, and are given only where an element's atoms differ by 0.05 e or more.", "A Bader charge is not an oxidation state: in a salt it's usually smaller, and in an alloy it also counts how the atoms share the space.", "Our own script averages the atoms' charges, and gives any maximum of the density on a bond between two like atoms of a non-metal or metalloid to those atoms.", "Electrons between the atoms, as in an electride, count as an atom's unless the density has a maximum there.", "The values leave out spin–orbit coupling.", "The remaining notes are on the crystal's structure and ground state.", "r²SCAN can give a metal moments that are too large, or that the real one lacks, and can choose the wrong order."], "structure": {"cell": {"a": 7.642}, "sites": [["Fe", "4a", 0, 0, 0], ["Fe", "24d", 0, 0.25, 0.25], ["Pt", "4b", 0.5, 0.5, 0.5], ["N", "8c", 0.25, 0.25, 0.25]], "relaxed_in": "r²SCAN", "starting_structure": "a calculated one, made by putting other elements into a structure from the Materials Project or the Crystallography Open Database and relaxing it with the learned potential PET-OMat"}, "values": {"mean_charges_e": {"Fe": 0.6, "Pt": -1.16, "N": -1.53}, "charges_of_unlike_sites_e": {"Fe1": 0.16, "Fe2": 0.68}, "mean_basin_volumes_Å3": {"Fe": 10.7, "Pt": 19.9, "N": 8.4}}, "ground_state": {"method": "r²SCAN", "program": "our DFT code", "energy_above_hull_meV_per_atom": 11, "magnetic_order": "ferromagnetic"}, "run_times": {"this_property": ["Our DFT code, r²SCAN single point with Bader charges (10 atoms, 9×9×9 k-mesh, spin-polarised): 48 s on 4 vCPUs (AMD EPYC)."]}}